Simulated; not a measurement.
{"formula": "Cu2HgSnTe4", "space_group": "I-42m", "property": "point defect", "of": {"defect": "Cu on Hg's site"}, "method": {"name": "r²SCAN+rVV10 supercell at one k-point, searched from several starting structures in PBEsol, corrected for its size, and set against HSE06's band edges", "program": "VASP 6.6.1, with our DFT code for the band edges and the permittivity, and pydefect 0.10.1 for the correction", "known_error": "This sort of defect wasn't checked systematically, but donors' levels deeper than 0.1 eV were 0.4 eV from measured ones on average, and anion vacancies' 0.6 eV; formation energies were 0.5 eV off for Schottky and Frenkel pairs, nearly all in halides, and a like calculation of neutral oxygen vacancies was 0.8 eV off; those tests had no host whose gap r²SCAN closes."}, "notes": ["Charges from +1 to −3 were calculated, in a supercell of 48 atoms whose images lie 11.6 Å apart. There, at one mean-value k-point, away from Γ, VASP relaxed 13 defect structures with PBEsol, and then, with r²SCAN+rVV10, the best at each charge that the defect held. A relaxation stops, often at its first step in the second functional, once it is predicted to gain under 4 meV more in the first or 8 meV in the second, and that gain is counted. One that runs out of steps may have up to 50 meV left. The size correction (after Kumagai and Oba) uses a static permittivity of 13.0 to 14.7 by axis, from our DFT code's perturbation theory with r²SCAN. That functional gives this crystal next to no gap, so the permittivity is a rough one, from a coarse k-mesh that avoids the points of high symmetry, and with the response to a field in HSE06.", "Where Cu has a partly filled d or f shell, its levels are less sure, since r²SCAN misplaces such a shell.", "The remaining notes are on the crystal's structure and ground state.", "r²SCAN+rVV10 puts Cu's and Ag's filled d levels too high, so such a compound's gap is typically 0.6 to 1.1 eV too narrow, and can close."], "caution": "Some of these results are doubtful; see the notes after them.", "values": {"host_band_gap_eV": 0.39, "stable_charges": [0, -1], "transition_levels": [{"charges": "0/-1", "above_valence_band_eV": 0.03, "below_conduction_band_eV": 0.36, "kind": "shallow acceptor"}], "formation_energy_with_fermi_level_at_valence_band_top_eV": {"0": 0.37, "-1": 0.39}, "formation_energy_with_fermi_level_in_mid_gap_eV": 0.2, "growth_for_these_energies": {"favours_the_defect": "most", "chemical_potentials_from_elements_at_0_K_eV": {"Cu": 0.0, "Hg": -0.1}, "in_equilibrium_with": ["solid HgTe from the Materials Project", "solid Cu₅Sn₂Te₇ from the Materials Project"]}}, "structure": {"cell": {"a": 6.22, "c": 12.295}, "sites": [["Cu", "4d", 0, 0.5, 0.25], ["Hg", "2a", 0, 0, 0], ["Sn", "2b", 0, 0, 0.5], ["Te", "8i", 0.2476, 0.2476, 0.3574]], "relaxed_in": "r²SCAN+rVV10", "starting_structure": "a calculated one from the Materials Project"}, "ground_state": {"method": "r²SCAN+rVV10", "program": "our DFT code", "energy_above_hull_meV_per_atom": 2, "magnetic_order": "none"}, "notes_on_the_results": {"notes": ["Aligned by the mean electrostatic potential, HSE06's valence-band top lies 0.36 eV below r²SCAN+rVV10's, and its conduction-band bottom 0.12 eV above r²SCAN+rVV10's, whose bands overlap by 0.10 eV with the supercell's settings. Since its bands meet or nearly do, r²SCAN+rVV10's edges needn't be the same states as HSE06's, so whatever rests on them is rough. Spin–orbit coupling is left out, and may narrow that gap by up to a few tenths of an eV. Unless it is said below, a deep level stays put while those edges move, so its depth changes by that edge's shift.", "The level (0/−1) is shallow: no deeper state of its hole was found by a search that began in PBEsol, and a hydrogen-like model with a calculated band mass of 0.36 free-electron masses binds it by roughly 0.025 eV.", "At a charge of −1, it has 4 Te at 2.59 Å, where Hg had 4 Te at 2.83 Å.", "These energies put the crystal 2 meV per atom above its competing phases of other formulas, which is within the functional's error, so it is taken as level with them, which narrows the chemical potentials' range or fixes them.", "Places off the site weren't searched at a charge of −1, and so small an ion may lie lower at one. With so narrow a gap in r²SCAN the bands are far from parabolic, so the band mass is rough, and so is a shallow level's depth. Only the nearest neighbours are listed, so longer bonds may be left out."]}, "run_times": {"this_property": ["Our DFT code, r²SCAN single point, 2 runs (8 atoms): 10 s (36 k-points) and 32 s (392 k-points) on 4 vCPUs (Intel Xeon).", "Our DFT code, r²SCAN single point with band energies, 2 runs (8 atoms, 200 k-points): 13 s (bands at 100 k-points) and 20 s (bands at 301 k-points) on 16 vCPUs (AMD EPYC).", "Our DFT code, r²SCAN single point with band energies, 2 runs (8 atoms): 13 s (75 k-points, bands at 4 k-points) and 23 s (200 k-points, bands at 7 k-points) on 4 vCPUs (Intel Xeon).", "Our DFT code, HSE06 single point with band energies, 2 runs (8 atoms, 75 k-points): 35 s (bands at 1 k-point) and 80 s (bands at 3 k-points) on 16 vCPUs (AMD EPYC).", "Our DFT code, HSE06 single point (8 atoms, 75 k-points): 46 s on 16 vCPUs (AMD EPYC).", "Our DFT code, r²SCAN DFPT permittivity and Born charges with their ground state, stopped by an error (8 atoms, 32 k-points): 15 s on 16 vCPUs (AMD EPYC).", "Our DFT code, HSE06 DFPT permittivity and Born charges with their ground state (8 atoms, 32 k-points): 32 min on 16 vCPUs (AMD EPYC).", "Our DFT code, r²SCAN DFPT Γ-point phonons with their ground state (8 atoms, 32 k-points): 43 min on 4 vCPUs (Intel Xeon).", "pydefect, finite-size charge corrections, 12 runs: 2 to 4 s each on 4 vCPUs (AMD EPYC), summing to 32 s.", "Its runs, timed or not, include those on the perfect crystal, and any on an element, but not those behind its hull of competing phases."]}}